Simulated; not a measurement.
{"formula": "CuSeF", "space_group": "C2/m", "property": "altermagnetism and spin splitting", "method": {"name": "r²SCAN+rVV10", "program": "dft", "known_error": "Its classing of a given order agreed with a second analysis for all 137 antiferromagnets in our tests, so it is as sure as the calculated order and structure."}, "notes": ["These values belong to the calculated collinear order, which may well not be the real one, and another order would have others.", "In the calculated order, spins are opposed in all of the Cu–Cu pairs at 2.92 Å and in none at 3.19 Å. The real crystal's pattern can be another.", "The remaining notes are on the crystal's structure and ground state.", "Without a U, r²SCAN+rVV10 can turn an insulating oxide or halide with moments into a metal."], "caution": "The crystal's structure or ground state is in some doubt; see the notes after the results.", "structure": {"cell": {"a": 10.19, "b": 3.186, "c": 6.666, "beta": 118.82}, "sites": [["Cu", "4i", 0.0908, 0, 0.3851], ["Se", "4i", 0.436, 0, 0.1057], ["F", "4i", 0.3118, 0, 0.4012]], "relaxed_in": "r²SCAN+rVV10", "starting_structure": "a calculated one from the Alexandria database"}, "values": {"is_altermagnet": false, "largest_spin_moment_within_a_sphere_μB": 0.21}, "ground_state": {"method": "r²SCAN+rVV10", "program": "dft", "energy_above_hull_meV_per_atom": 84, "magnetic_order": "antiferromagnetic"}, "notes_on_the_results": {"notes": ["It isn't an altermagnet, since a translation takes one spin's atoms to the other's, which makes the two spins' bands the same at every k-point. None of the orders that were searched is one.", "The remaining notes are on the crystal's structure and ground state.", "DFT often gives a metal weak moments that the real one lacks, so this one's may not be real."]}}